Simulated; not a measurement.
{"formula": "C46H26Cl6", "space_group": "P-1", "property": "electric field gradients and quadrupole couplings", "method": {"name": "r²SCAN+rVV10", "program": "dft", "known_error": "In our tests on 74 crystals, 83 quadrupole couplings of various elements lay typically 10% from the measured ones, and within 25% four times in five, though small ones can be far off."}, "notes": ["The gradients are for atoms at rest. Vzz is the tensor's principal value of largest size. A coupling is the size of eQVzz/h, for the isotope's tabulated quadrupole moment Q (Stone, IAEA, INDC(NDS)-0833, 2021). A site's number counts its element's sites in the structure's order.", "Our tests had no ²H. Where water or a CH₃, NH₃ or NH₄ group turns, a measured coupling is an average, and can be far smaller."], "caution": "The crystal's structure or ground state is in some doubt; see the notes after the results.", "structure": {"cell": {"a": 8.93, "b": 9.79, "c": 11.288, "alpha": 107.76, "beta": 111.5, "gamma": 91.93}, "sites": [["C", "2i", 0.0381, 0.1464, 0.4092], ["C", "2i", 0.0513, 0.0002, 0.3774], ["C", "2i", 0.0697, 0.6438, 0.5806], ["C", "2i", 0.0737, 0.2517, 0.7416], ["C", "2i", 0.0758, 0.7085, 0.32], ["C", "2i", 0.09, 0.1038, 0.7149], ["C", "2i", 0.0994, 0.3939, 0.5098], ["C", "2i", 0.1086, 0.8016, 0.6438], ["C", "2i", 0.1676, 0.2598, 0.5033], ["C", "2i", 0.1696, 0.5379, 0.5909], ["C", "2i", 0.1867, 0.8458, 0.1025], ["C", "2i", 0.2037, 0.9613, 0.4434], ["C", "2i", 0.2124, 0.8119, 0.4128], ["C", "2i", 0.2376, 0.0511, 0.7696], ["C", "2i", 0.2473, 0.9037, 0.7367], ["C", "2i", 0.3189, 0.2217, 0.5665], ["C", "2i", 0.3344, 0.0755, 0.5385], ["C", "2i", 0.3429, 0.5751, 0.6867], ["C", "2i", 0.3305, 0.3653, 0.1317], ["C", "2i", 0.3832, 0.5871, 0.8215], ["C", "2i", 0.3697, 0.375, 0.2655], ["C", "2i", 0.4677, 0.5959, 0.6444], ["C", "2i", 0.4545, 0.3837, 0.0885], ["H", "2i", 0.0852, 0.5939, 0.2976], ["H", "2i", 0.1058, 0.8463, 0.1546], ["H", "2i", 0.1788, 0.335, 0.8104], ["H", "2i", 0.204, 0.3425, 0.0614], ["H", "2i", 0.2739, 0.3585, 0.2999], ["H", "2i", 0.2865, 0.5747, 0.8557], ["H", "2i", 0.3269, 0.778, 0.461], ["H", "2i", 0.3465, 0.1292, 0.8406], ["H", "2i", 0.3628, 0.8704, 0.7825], ["H", "2i", 0.4229, 0.3036, 0.6402], ["H", "2i", 0.4508, 0.0469, 0.5907], ["H", "2i", 0.4367, 0.5885, 0.5401], ["H", "2i", 0.4257, 0.3754, -0.0157], ["Cl", "2i", 0.0665, 0.8099, 0.9288], ["Cl", "2i", 0.3045, 0.7059, 0.1239], ["Cl", "2i", 0.311, 0.0184, 0.1751]], "relaxed_in": "r²SCAN+rVV10", "starting_structure": "a measured one from the Crystallography Open Database"}, "values": {"sites": {"C1": {"Vzz_1e21_V_per_m2": 2.59, "asymmetry": 0.13}, "C2": {"Vzz_1e21_V_per_m2": 2.82, "asymmetry": 0.17}, "C3": {"Vzz_1e21_V_per_m2": 1.93, "asymmetry": 0.44}, "C4": {"Vzz_1e21_V_per_m2": 2.8, "asymmetry": 0.2}, "C5": {"Vzz_1e21_V_per_m2": 2.71, "asymmetry": 0.08}, "C6": {"Vzz_1e21_V_per_m2": 2.65, "asymmetry": 0.06}, "C7": {"Vzz_1e21_V_per_m2": 1.91, "asymmetry": 0.46}, "C8": {"Vzz_1e21_V_per_m2": 2.84, "asymmetry": 0.36}, "C9": {"Vzz_1e21_V_per_m2": 2.88, "asymmetry": 0.35}, "C10": {"Vzz_1e21_V_per_m2": 2.37, "asymmetry": 0.34}, "C11": {"Vzz_1e21_V_per_m2": -4.13, "asymmetry": 0.04}, "C12": {"Vzz_1e21_V_per_m2": 2.66, "asymmetry": 0.08}, "C13": {"Vzz_1e21_V_per_m2": 2.91, "asymmetry": 0.16}, "C14": {"Vzz_1e21_V_per_m2": 2.9, "asymmetry": 0.19}, "C15": {"Vzz_1e21_V_per_m2": 2.77, "asymmetry": 0.11}, "C16": {"Vzz_1e21_V_per_m2": 2.75, "asymmetry": 0.11}, "C17": {"Vzz_1e21_V_per_m2": 2.99, "asymmetry": 0.17}, "C18": {"Vzz_1e21_V_per_m2": 2.58, "asymmetry": 0.38}, "C19": {"Vzz_1e21_V_per_m2": 3.03, "asymmetry": 0.08}, "C20": {"Vzz_1e21_V_per_m2": 2.82, "asymmetry": 0.12}, "C21": {"Vzz_1e21_V_per_m2": 3.01, "asymmetry": 0.14}, "C22": {"Vzz_1e21_V_per_m2": 2.73, "asymmetry": 0.14}, "C23": {"Vzz_1e21_V_per_m2": 2.99, "asymmetry": 0.18}, "H1": {"Vzz_1e21_V_per_m2": 2.88, "asymmetry": 0.07, "isotope": "2H", "quadrupole_coupling_size_MHz": 0.199, "highest_NQR_line_MHz": 0.153}, "H2": {"Vzz_1e21_V_per_m2": 2.64, "asymmetry": 0.01, "isotope": "2H", "quadrupole_coupling_size_MHz": 0.182, "highest_NQR_line_MHz": 0.137}, "H3": {"Vzz_1e21_V_per_m2": 2.91, "asymmetry": 0.07, "isotope": "2H", "quadrupole_coupling_size_MHz": 0.201, "highest_NQR_line_MHz": 0.155}, "H4": {"Vzz_1e21_V_per_m2": 2.9, "asymmetry": 0.06, "isotope": "2H", "quadrupole_coupling_size_MHz": 0.2, "highest_NQR_line_MHz": 0.153}, "H5": {"Vzz_1e21_V_per_m2": 2.85, "asymmetry": 0.06, "isotope": "2H", "quadrupole_coupling_size_MHz": 0.197, "highest_NQR_line_MHz": 0.151}, "H6": {"Vzz_1e21_V_per_m2": 2.88, "asymmetry": 0.06, "isotope": "2H", "quadrupole_coupling_size_MHz": 0.199, "highest_NQR_line_MHz": 0.152}, "H7": {"Vzz_1e21_V_per_m2": 2.88, "asymmetry": 0.07, "isotope": "2H", "quadrupole_coupling_size_MHz": 0.199, "highest_NQR_line_MHz": 0.153}, "H8": {"Vzz_1e21_V_per_m2": 2.88, "asymmetry": 0.07, "isotope": "2H", "quadrupole_coupling_size_MHz": 0.199, "highest_NQR_line_MHz": 0.153}, "H9": {"Vzz_1e21_V_per_m2": 2.89, "asymmetry": 0.06, "isotope": "2H", "quadrupole_coupling_size_MHz": 0.2, "highest_NQR_line_MHz": 0.153}, "H10": {"Vzz_1e21_V_per_m2": 2.88, "asymmetry": 0.06, "isotope": "2H", "quadrupole_coupling_size_MHz": 0.199, "highest_NQR_line_MHz": 0.152}, "H11": {"Vzz_1e21_V_per_m2": 2.85, "asymmetry": 0.07, "isotope": "2H", "quadrupole_coupling_size_MHz": 0.197, "highest_NQR_line_MHz": 0.151}, "H12": {"Vzz_1e21_V_per_m2": 2.88, "asymmetry": 0.06, "isotope": "2H", "quadrupole_coupling_size_MHz": 0.199, "highest_NQR_line_MHz": 0.152}, "H13": {"Vzz_1e21_V_per_m2": 2.89, "asymmetry": 0.06, "isotope": "2H", "quadrupole_coupling_size_MHz": 0.2, "highest_NQR_line_MHz": 0.153}, "Cl1": {"Vzz_1e21_V_per_m2": 38.7, "asymmetry": 0.04, "Vzz_axis": "towards a neighbouring C", "isotope": "35Cl", "quadrupole_coupling_size_MHz": 76.4, "highest_NQR_line_MHz": 38.2}, "Cl2": {"Vzz_1e21_V_per_m2": 38.1, "asymmetry": 0.04, "Vzz_axis": "towards a neighbouring C", "isotope": "35Cl", "quadrupole_coupling_size_MHz": 75.3, "highest_NQR_line_MHz": 37.7}, "Cl3": {"Vzz_1e21_V_per_m2": 38.7, "asymmetry": 0.01, "Vzz_axis": "towards a neighbouring C", "isotope": "35Cl", "quadrupole_coupling_size_MHz": 76.5, "highest_NQR_line_MHz": 38.2}}}, "ground_state": {"method": "r²SCAN+rVV10", "program": "dft", "energy_above_hull_meV_per_atom": 183, "magnetic_order": "none"}, "notes_on_the_results": {"notes": ["By Löwdin's projections, Cl1's p orbital along the axis of Vzz holds 1.23 electrons, and the two across it 1.94 each on average; Cl2's p orbital along the axis of Vzz holds 1.24 electrons, and the two across it 1.94 each on average; Cl3's p orbital along the axis of Vzz holds 1.23 electrons, and the two across it 1.94 each on average. These counts move charge from anions to cations, so they compare only between sites with like neighbours, and to about 0.03 electron. In our tests such counts followed large changes of a gradient, but not always those of about 10%.", "The remaining notes are on the crystal's structure and ground state.", "In r²SCAN+rVV10, a gap as narrow as this crystal's is often half the real one, or less."]}, "run_times": {"this_property": ["r²SCAN+rVV10 single point with electric field gradients (78 atoms, 48 k-points): 1.9 min on 16 vCPUs (Intel Xeon).", "r²SCAN+rVV10 single point (78 atoms, 48 k-points): 1.9 min on 16 vCPUs (Intel Xeon).", "Together these used 61 vCPU-minutes."]}}